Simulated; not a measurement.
{"formula": "ScSnTaO6", "space_group": "P4_2nm", "property": "second-order optical susceptibility", "method": {"name": "r²SCAN perturbation theory to third order, for the electrons at low frequency with the ions held", "program": "The DFT code, with our own scripts for the figures over directions", "known_error": "In our tests on 17 crystals with gaps over 1.5 eV in r²SCAN, a main entry was typically 15% from the one measured with infrared light and at worst 3 times it, in NaNO₂, and small entries were far rougher."}, "notes": ["The response has local fields but no excitons, and keeps r²SCAN's own gap, which is about 3.1 eV on its k-mesh, though a mesh can miss the band edges.", "d is half of χ⁽²⁾, in Voigt's notation with x, y and z along a, b and c. Symmetry, and Kleinman's at low frequency, gives the entries that aren't listed, and all change sign in the inverted crystal.", "A powder's d is Kurtz and Perry's root mean square over orientations, which ignores phase matching. The largest d is a size, without its sign.", "Miller's ratio is the powder's d over the cube of the mean linear susceptibility.", "Where a cation has a lone pair, as Pb, Bi and Sn can, r²SCAN can greatly overstate the polar distortion, as it did in PbTiO₃ and Sn₂P₂S₆.", "The values leave out spin–orbit coupling.", "The remaining notes are on the crystal's structure and ground state.", "In a wide-gap oxide of Ti, V, Nb, Ta, Mo or W, the gap in r²SCAN is typically 0 to 15% below the measured edge of absorption, by our tests."], "values": {"powder_d_pm_per_V": 1.69, "largest_d_with_pump_and_harmonic_polarised_alike_pm_per_V": 2.12, "light_polarised_for_that_d": "at θ = 35° from z, at any φ", "d_pm_per_V": {"d33": -2.0, "d31": -1.26}, "refractive_indices_for_light_polarised": {"across c": 2.087, "along c": 2.209}, "miller_ratio_pm_per_V": 0.038}, "structure": {"cell": {"a": 4.769, "c": 9.457}, "sites": [["Sc", "2a", 0, 0, 0], ["Sn", "2a", 0, 0, 0.3318], ["Ta", "2a", 0, 0, 0.6678], ["O", "4c", 0.1896, 0.1896, 0.5038], ["O", "4c", 0.1945, 0.1945, 0.8228], ["O", "4c", 0.2036, 0.2036, 0.1693]], "relaxed_in": "r²SCAN", "starting_structure": "a calculated one from the Alexandria database"}, "ground_state": {"method": "r²SCAN", "program": "dft", "energy_above_hull_meV_per_atom": 36, "magnetic_order": "none"}, "run_times": {"this_property": ["r²SCAN DFPT Raman tensors and χ⁽²⁾ with their ground state (18 atoms, 32 k-points, 75-point k-mesh for the density and further k-points of its own for the field's response): 47 s on 16 vCPUs (AMD EPYC)."]}}